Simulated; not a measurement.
{"formula": "LiVSi2O6", "space_group": "C2/c", "property": "infrared spectrum", "method": {"name": "r²SCAN+U (U = 1 eV on V), from the harmonic vibrations at Γ and the Born charges, with those charges from Berry phases, and with the electronic permittivity in HSE06", "program": "dft", "known_error": "In our tests of r²SCAN on 200 measured infrared and Raman lines of 41 crystals, half of the frequencies were within 1.6% and nine in ten within 7%, soft ones worst, but no intensity was compared with a measurement; none of those tests was on a magnet."}, "notes": ["In our tests HSE06's electronic permittivity was 5% below the measured one in MnO, and 7 to 25% below PBEsol+U's in four oxides.", "By symmetry, the optical modes are 14Ag + 16Bg, seen in Raman spectra alone; and 13Au + 14Bu, seen in infrared spectra alone.", "Only a few kinds of bond are examined in naming a mode's motion, so it may also stretch others.", "The lines are at their harmonic, transverse frequencies. Stability away from Γ wasn't calculated. Intensities are areas, averaged over directions and for a mole of the formula as it's written. A relative one has the largest as 100, and is null where symmetry forbids the line. Brackets give the direction of the field that is absorbed. Only the main shares of the kinetic energy are given.", "The remaining notes are on the crystal's structure and ground state.", "In our tests on oxides, the gap in r²SCAN with a U missed measured ones by 0.5 eV on average, and was about as often too wide as too narrow.", "r²SCAN+U can choose the wrong magnetic order, or give one to a crystal that really has none."], "caution": "Some of these results are doubtful; see the notes after them.", "values": {"infrared_active_lines": 27, "strongest_line_cm-1": 885, "its_intensity_km_per_mol": 1535, "total_intensity_km_per_mol": 8783, "highest_polar_longitudinal_frequency_cm-1": 1185, "lines": [{"frequency_cm-1": 84, "symmetry": "Bu (⊥ b)", "relative_intensity": 0, "raman_active": false, "kinetic_energy": "O 86%"}, {"frequency_cm-1": 95, "symmetry": "Ag", "relative_intensity": null, "raman_active": true, "kinetic_energy": "O 88%"}, {"frequency_cm-1": 139, "symmetry": "Bg", "relative_intensity": null, "raman_active": true, "kinetic_energy": "O 70%, Si 29%"}, {"frequency_cm-1": 174, "symmetry": "Bg", "relative_intensity": null, "raman_active": true, "kinetic_energy": "O 45%, V 40%"}, {"frequency_cm-1": 182, "symmetry": "Ag", "relative_intensity": null, "raman_active": true, "kinetic_energy": "O 54%, Si 38%"}, {"frequency_cm-1": 187, "symmetry": "Au (∥ b)", "relative_intensity": 9, "raman_active": false, "kinetic_energy": "O 64%, V 19%"}, {"frequency_cm-1": 203, "symmetry": "Ag", "relative_intensity": null, "raman_active": true, "kinetic_energy": "O 39%, V 32%, Si 29%"}, {"frequency_cm-1": 224, "symmetry": "Bu (⊥ b)", "relative_intensity": 3, "raman_active": false, "kinetic_energy": "O 60%, Li 20%"}, {"frequency_cm-1": 226, "symmetry": "Bg", "relative_intensity": null, "raman_active": true, "kinetic_energy": "O 51%, V 28%, Li 20%"}, {"frequency_cm-1": 251, "symmetry": "Bg", "relative_intensity": null, "raman_active": true, "kinetic_energy": "Li 85%"}, {"frequency_cm-1": 254, "symmetry": "Ag", "relative_intensity": null, "raman_active": true, "kinetic_energy": "O 49%, V 22%, Si 16%"}, {"frequency_cm-1": 265, "symmetry": "Bu (⊥ b)", "relative_intensity": 20, "raman_active": false, "kinetic_energy": "Li 44%, O 37%"}, {"frequency_cm-1": 277, "symmetry": "Bg", "relative_intensity": null, "raman_active": true, "kinetic_energy": "O 65%, V 20%"}, {"frequency_cm-1": 283, "symmetry": "Bu (⊥ b)", "relative_intensity": 7, "raman_active": false, "kinetic_energy": "O 49%, Li 29%, V 16%"}, {"frequency_cm-1": 284, "symmetry": "Au (∥ b)", "relative_intensity": 5, "raman_active": false, "kinetic_energy": "O 77%"}, {"frequency_cm-1": 291, "symmetry": "Au (∥ b)", "relative_intensity": 7, "raman_active": false, "kinetic_energy": "Li 48%, O 34%"}, {"frequency_cm-1": 292, "symmetry": "Bu (⊥ b)", "relative_intensity": 12, "raman_active": false, "kinetic_energy": "V 35%, O 25%, Li 20%"}, {"frequency_cm-1": 305, "symmetry": "Bg", "relative_intensity": null, "raman_active": true, "kinetic_energy": "Li 34%, O 33%, V 19%"}, {"frequency_cm-1": 311, "symmetry": "Ag", "relative_intensity": null, "raman_active": true, "kinetic_energy": "Li 46%, O 36%"}, {"frequency_cm-1": 323, "symmetry": "Bg", "relative_intensity": null, "raman_active": true, "kinetic_energy": "O 44%, V 40%"}, {"frequency_cm-1": 328, "symmetry": "Ag", "relative_intensity": null, "raman_active": true, "kinetic_energy": "O 62%, Li 31%"}, {"frequency_cm-1": 331, "symmetry": "Au (∥ b)", "relative_intensity": 0, "raman_active": false, "kinetic_energy": "O 70%, Li 15%"}, {"frequency_cm-1": 349, "symmetry": "Bu (⊥ b)", "relative_intensity": 18, "raman_active": false, "kinetic_energy": "Li 67%, O 19%"}, {"frequency_cm-1": 354, "symmetry": "Bg", "relative_intensity": null, "raman_active": true, "kinetic_energy": "O 72%"}, {"frequency_cm-1": 376, "symmetry": "Bg", "relative_intensity": null, "raman_active": true, "kinetic_energy": "O 72%, Li 23%"}, {"frequency_cm-1": 386, "symmetry": "Bu (⊥ b)", "relative_intensity": 3, "raman_active": false, "kinetic_energy": "O 72%, Si 19%"}, {"frequency_cm-1": 390, "symmetry": "Ag", "relative_intensity": null, "raman_active": true, "kinetic_energy": "O 73%, V 16%"}, {"frequency_cm-1": 394, "symmetry": "Au (∥ b)", "relative_intensity": 8, "raman_active": false, "kinetic_energy": "O 60%, Si 26%"}, {"frequency_cm-1": 401, "symmetry": "Ag", "relative_intensity": null, "raman_active": true, "kinetic_energy": "O 93%"}, {"frequency_cm-1": 412, "symmetry": "Bu (⊥ b)", "relative_intensity": 13, "raman_active": false, "kinetic_energy": "O 83%"}, {"frequency_cm-1": 413, "symmetry": "Au (∥ b)", "relative_intensity": 8, "raman_active": false, "kinetic_energy": "O 83%"}, {"frequency_cm-1": 475, "symmetry": "Au (∥ b)", "relative_intensity": 33, "raman_active": false, "kinetic_energy": "O 73%, Si 23%"}, {"frequency_cm-1": 478, "symmetry": "Bu (⊥ b)", "relative_intensity": 60, "raman_active": false, "kinetic_energy": "O 73%, V 15%"}, {"frequency_cm-1": 487, "symmetry": "Bg", "relative_intensity": null, "raman_active": true, "kinetic_energy": "O 43%, Si 23%, V 23%"}, {"frequency_cm-1": 503, "symmetry": "Ag", "relative_intensity": null, "raman_active": true, "kinetic_energy": "O 83%, Si 17%"}, {"frequency_cm-1": 504, "symmetry": "Au (∥ b)", "relative_intensity": 0, "raman_active": false, "kinetic_energy": "O 53%, Si 30%, V 18%"}, {"frequency_cm-1": 513, "symmetry": "Bg", "relative_intensity": null, "raman_active": true, "kinetic_energy": "O 91%"}, {"frequency_cm-1": 545, "symmetry": "Au (∥ b)", "relative_intensity": 9, "raman_active": false, "kinetic_energy": "O 93%"}, {"frequency_cm-1": 566, "symmetry": "Ag", "relative_intensity": null, "raman_active": true, "kinetic_energy": "O 51%, Si 37%"}, {"frequency_cm-1": 573, "symmetry": "Bu (⊥ b)", "relative_intensity": 10, "raman_active": false, "kinetic_energy": "O 45%, Si 33%, V 20%"}, {"frequency_cm-1": 576, "symmetry": "Bg", "relative_intensity": null, "raman_active": true, "kinetic_energy": "O 61%, Si 26%"}, {"frequency_cm-1": 635, "symmetry": "Bu (⊥ b)", "relative_intensity": 11, "raman_active": false, "kinetic_energy": "O 52%, Si 42%"}, {"frequency_cm-1": 678, "symmetry": "Ag", "relative_intensity": null, "raman_active": true, "kinetic_energy": "O 63%, Si 35%"}, {"frequency_cm-1": 773, "symmetry": "Au (∥ b)", "relative_intensity": 0, "raman_active": false, "kinetic_energy": "Si 86%", "motion": "stretches Si–O"}, {"frequency_cm-1": 775, "symmetry": "Bg", "relative_intensity": null, "raman_active": true, "kinetic_energy": "Si 85%", "motion": "stretches Si–O"}, {"frequency_cm-1": 862, "symmetry": "Bg", "relative_intensity": null, "raman_active": true, "kinetic_energy": "O 76%, Si 23%", "motion": "stretches Si–O"}, {"frequency_cm-1": 880, "symmetry": "Au (∥ b)", "relative_intensity": 3, "raman_active": false, "kinetic_energy": "O 77%, Si 22%", "motion": "stretches Si–O"}, {"frequency_cm-1": 885, "symmetry": "Bu (⊥ b)", "relative_intensity": 100, "raman_active": false, "kinetic_energy": "O 62%, Si 38%", "motion": "stretches Si–O"}, {"frequency_cm-1": 939, "symmetry": "Ag", "relative_intensity": null, "raman_active": true, "kinetic_energy": "O 59%, Si 40%", "motion": "stretches Si–O"}, {"frequency_cm-1": 974, "symmetry": "Bg", "relative_intensity": null, "raman_active": true, "kinetic_energy": "O 64%, Si 36%", "motion": "stretches Si–O"}, {"frequency_cm-1": 998, "symmetry": "Bu (⊥ b)", "relative_intensity": 51, "raman_active": false, "kinetic_energy": "O 70%, Si 30%", "motion": "stretches Si–O"}, {"frequency_cm-1": 1006, "symmetry": "Au (∥ b)", "relative_intensity": 95, "raman_active": false, "kinetic_energy": "O 68%, Si 32%", "motion": "stretches Si–O"}, {"frequency_cm-1": 1019, "symmetry": "Ag", "relative_intensity": null, "raman_active": true, "kinetic_energy": "O 75%, Si 25%", "motion": "stretches Si–O"}, {"frequency_cm-1": 1029, "symmetry": "Bu (⊥ b)", "relative_intensity": 61, "raman_active": false, "kinetic_energy": "O 75%, Si 25%", "motion": "stretches Si–O"}, {"frequency_cm-1": 1044, "symmetry": "Ag", "relative_intensity": null, "raman_active": true, "kinetic_energy": "O 74%, Si 25%", "motion": "stretches Si–O"}, {"frequency_cm-1": 1084, "symmetry": "Au (∥ b)", "relative_intensity": 24, "raman_active": false, "kinetic_energy": "O 89%", "motion": "stretches Si–O"}, {"frequency_cm-1": 1092, "symmetry": "Bg", "relative_intensity": null, "raman_active": true, "kinetic_energy": "O 88%", "motion": "stretches Si–O"}]}, "structure": {"cell": {"a": 9.647, "b": 8.597, "c": 5.32, "beta": 109.63}, "sites": [["Li", "4e", 0, 0.2402, 0.25], ["V", "4e", 0, 0.5933, 0.25], ["Si", "8f", 0.2025, 0.0909, 0.7289], ["O", "8f", 0.1176, 0.4122, 0.1581], ["O", "8f", 0.1288, 0.2597, 0.6675], ["O", "8f", 0.1444, 0.0007, 0.4425]], "relaxed_in": "r²SCAN+U (U = 1 eV on V)", "starting_structure": "a measured one from the Crystallography Open Database"}, "ground_state": {"method": "r²SCAN+U", "program": "dft", "energy_above_hull_meV_per_atom": 0, "magnetic_order": "antiferromagnetic"}, "notes_on_the_results": {"notes": ["The second strongest line, at 1006 cm⁻¹, is 95% as strong as the strongest, so a small error could make them change places.", "The Born charges, as means over directions and each element's atoms, are 1.13 for Li, 3.40 for V, 3.56 for Si and −1.94 for O. A line's dipole needn't follow from the mean Born charges, since their principal values run from 2.67 to 3.92 for V, from 2.97 to 4.27 for Si and from −3.50 to −1.18 for O."]}, "run_times": {"this_property": ["r²SCAN+U finite-difference Γ-point phonons with their ground state (20 atoms, 75 k-points, spin-polarised): 13 min on 16 vCPUs (AMD EPYC).", "r²SCAN+U single point with Berry-phase polarisation, 31 runs (20 atoms, 150 k-points, spin-polarised): 17 to 39 s each on 16 vCPUs (AMD EPYC), summing to 17 min.", "HSE06 single point (20 atoms, 24 k-points, spin-polarised): 3.1 min on 16 vCPUs (AMD EPYC).", "HSE06 DFPT permittivity and Born charges with their ground state (20 atoms, 24 k-points, further k-points of its own for the field's response, spin-polarised): 4.2 min on 32 vCPUs (AMD EPYC).", "Together these used 11 vCPU-hours."]}}